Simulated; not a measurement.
{"formula": "Ba2GeSe4", "space_group": "P2_1/m", "property": "band gap under pressure", "method": {"name": "r²SCAN+rVV10, from cells of slightly less and more volume with the shape and atoms relaxed, at 0 K", "program": "dft", "known_error": "In our tests of r²SCAN on nine mostly stiff crystals without moments, the gap's dE/d ln V was on average 1.0 eV from the measured one and its dE/dP 7 meV per GPa, though a soft crystal's error per GPa can be many times that."}, "notes": ["The remaining notes are on the crystal's structure and ground state.", "The gap in r²SCAN+rVV10 is typically 20 to 30% too narrow, by our tests."], "values": {"gap_slope_with_pressure_meV_per_GPa": -52.5, "gap_slope_with_log_volume_eV": 1.6, "least_direct_gap_slope_with_log_volume_eV": 1.6, "hydrostatic_bulk_modulus_GPa": 30.6}, "structure": {"cell": {"a": 7.001, "b": 7.081, "c": 9.173, "beta": 109.15}, "sites": [["Ba", "2e", 0.2135, 0.25, 0.0463], ["Ba", "2e", 0.2852, 0.25, 0.577], ["Ge", "2e", 0.7934, 0.25, 0.2111], ["Se", "2e", 0.5866, 0.25, 0.3681], ["Se", "2e", 0.6311, 0.25, 0.9409], ["Se", "4f", 0.0114, 0.5097, 0.2735]], "relaxed_in": "r²SCAN+rVV10", "starting_structure": "a measured one from the Crystallography Open Database"}, "ground_state": {"method": "r²SCAN+rVV10", "program": "dft", "energy_above_hull_meV_per_atom": 0, "band_gap_eV": 1.81, "magnetic_order": "none"}, "notes_on_the_results": {"notes": ["With 2% less and more volume (steps of 0.02 in ln V), and the shape and atoms relaxed, the pressure changes by +0.64 and −0.58 GPa, which is a bulk modulus of 30.6 GPa. Each 1% of volume changes a by 0.52%, b by 0.31% and c by 0.11%, and the angles too.", "The r²SCAN+rVV10 gap changes by −34 meV when squeezed and by +30 meV when stretched, so dE/d ln V is 1.60 eV and dE/dP is −52.5 meV per GPa.", "The gap stays direct, so the least direct gap has nearly the same slope."]}, "run_times": {"this_property": ["r²SCAN+rVV10 relaxation in a fixed cell, 7 runs (14 atoms, 96 k-points): from 13 s (1 step) to 28 s (5 steps) on 16 vCPUs, summing to 2.5 min.", "r²SCAN+rVV10 single point with band energies, 3 runs (14 atoms, 24 k-points): from 10 s (bands at 38 k-points) to 11 s (bands at 36 k-points) on 16 vCPUs (AMD EPYC), summing to 31 s.", "Together these used 49 vCPU-minutes."]}}